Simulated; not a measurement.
{"formula": "MgSnF4", "space_group": "P-1", "property": "electronic permittivity and Born charges", "method": {"name": "HSE06 perturbation theory, with the ions held, on the structure from r²SCAN", "program": "dft", "known_error": "In our tests of HSE06 on 19 crystals without moments, the electronic permittivity was typically 2% from the measured one, and at worst 35% too low."}, "notes": ["The indices and the reflectance, at normal incidence, hold well below the gap and above the vibrations, and the polarisability is by Clausius and Mossotti's relation. A single permittivity is a mean over directions, and the single index and the reflectance follow from the mean electronic permittivity. The principal indices are listed lowest first, and the birefringence is their spread.", "Tensors have x along a and y in the plane of a and b, and a Born tensor is that of the atom at its site's listed position, with a row for each direction of the field. An element's sites are numbered in the structure's order.", "The structure's stability wasn't tested in HSE06.", "The values leave out spin–orbit coupling.", "The remaining notes are on the crystal's structure and ground state.", "The gap of a halide in r²SCAN is typically 25 to 35% too narrow, by our tests."], "caution": "The crystal's structure or ground state is in some doubt; see the notes after the results.", "structure": {"cell": {"a": 4.967, "b": 5.423, "c": 6.6, "alpha": 73.39, "beta": 71.06, "gamma": 89.87}, "sites": [["Mg", "1a", 0, 0, 0], ["Mg", "1e", 0.5, 0.5, 0], ["Sn", "2i", 0.231, 0.7337, 0.5722], ["F", "2i", 0.0183, 0.9669, 0.3066], ["F", "2i", 0.1864, 0.4475, 0.298], ["F", "2i", 0.2425, 0.3382, 0.8856], ["F", "2i", 0.3367, 0.8193, 0.8846]], "relaxed_in": "r²SCAN", "starting_structure": "a calculated one from the Alexandria database"}, "values": {"electronic_permittivity": 2.82, "refractive_index": 1.68, "principal_refractive_indices": [1.611, 1.685, 1.738], "birefringence": 0.126, "reflectance_below_the_gap": 0.064, "electronic_polarisability_Å3_per_formula_unit": 7.22, "electronic_permittivity_tensor": [[2.84, 0.03, 0.04], [0.03, 3.01, -0.03], [0.04, -0.03, 2.61]], "born_charges_e": [{"site": "Mg1", "mean": 2.23, "tensor": [[1.81, 0.12, -0.04], [0.12, 2.35, 0.18], [-0.24, 0.08, 2.54]]}, {"site": "Mg2", "mean": 2.17, "tensor": [[2.29, -0.19, -0.06], [-0.1, 1.72, -0.09], [0.22, -0.05, 2.51]]}, {"site": "Sn", "mean": 3.04, "tensor": [[3.37, -0.17, 0.27], [-0.07, 3.02, -0.06], [0.31, -0.02, 2.74]]}, {"site": "F1", "mean": -1.4, "tensor": [[-1.45, 0.64, -0.3], [0.74, -1.55, -0.16], [-0.32, -0.07, -1.2]]}, {"site": "F2", "mean": -1.37, "tensor": [[-1.92, -0.42, 0.39], [-0.65, -1.09, -0.01], [0.33, -0.06, -1.09]]}, {"site": "F3", "mean": -1.25, "tensor": [[-0.98, -0.04, -0.06], [-0.04, -1.29, 0.42], [-0.07, 0.31, -1.48]]}, {"site": "F4", "mean": -1.23, "tensor": [[-1.07, 0.01, -0.25], [0.02, -1.12, -0.24], [-0.24, -0.18, -1.5]]}]}, "ground_state": {"method": "r²SCAN", "program": "dft", "energy_above_hull_meV_per_atom": 27, "magnetic_order": "none"}, "notes_on_the_results": {"notes": ["The remaining notes are on the crystal's structure and ground state.", "Learned potentials relaxed some other structures of this formula and put them higher, and DFT didn't calculate them, so one may still be lower."]}, "run_times": {"this_property": ["HSE06 single point (12 atoms, 18 k-points): 9 s on 16 vCPUs (AMD EPYC).", "HSE06 DFPT permittivity and Born charges with their ground state (12 atoms, 18 k-points, further k-points of its own for the field's response): 46 s on 16 vCPUs (AMD EPYC).", "Together these used 15 vCPU-minutes."]}}